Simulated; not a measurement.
{"formula": "BaCuTeF", "space_group": "P4/nmm", "property": "relaxed structure and ground state", "method": {"name": "vdW-DF2", "program": "VASP 6.6.1", "in_general": "The crystal is relaxed with density functional theory in VASP, a plane-wave PAW code, using vdW-DF2, a nonlocal van der Waals functional, with spin. DFT starts from a learned potential's guess (PET-MAD or PET-OMat) where that lies near the starting structure, and from the starting structure too where the guess goes far. A few collinear magnetic orders are tried wherever a moment survives, and the relaxation keeps the starting symmetry unless such an order lowers it. All this is at 0 K, for perfectly ordered crystals, without zero-point energy, spin–orbit coupling or a Hubbard U. VASP gives the energies, forces and stresses, and our own optimiser moves the atoms and the cell, with the stress corrected for the finite cutoff.", "caveats": ["Spin–orbit coupling, which is left out, may narrow this gap. In our tests on 257 tellurides, pooled over methods from PBE and r²SCAN to hybrids and G₀W₀, it took 0.2 eV off the gap in the median, and up to 0.6."]}, "structure": {"origin_choice": 2, "cell": {"a": 4.585, "c": 9.676}, "sites": [["Ba", "2c", 0.25, 0.25, 0.3479], ["Cu", "2a", 0.75, 0.25, 0], ["Te", "2c", 0.25, 0.25, 0.8337], ["F", "2b", 0.75, 0.25, 0.5]], "relaxed_in": "vdW-DF2", "starting_structure": "a calculated one from the Materials Project", "before_relaxation": {"space_group": "P4/nmm", "origin_choice": 2, "cell": {"a": 4.449, "c": 9.527}, "sites": [["Ba", "2c", 0.25, 0.25, 0.3412], ["Cu", "2a", 0.75, 0.25, 0], ["Te", "2c", 0.25, 0.25, 0.8409], ["F", "2b", 0.75, 0.25, 0.5]]}}, "values": {"volume_Å3_per_atom": 25.43, "density_g_per_cm3": 5.67, "formation_energy_eV_per_atom": -2.084, "band_gap_eV": 1.14, "least_direct_gap_eV": 1.14, "magnetic_order": "none"}, "notes_on_the_results": {"notes": ["Relaxed BaCuTeF: space group P4/nmm, 8 atoms in the primitive cell, 25.43 Å³ per atom, 5.67 g/cm³", "Neighbours: Ba has 4 F at 2.72 Å and 4 Te at 3.69 Å [BaF₄Te₄ square antiprism]. Cu has 4 Te at 2.80 Å and 4 Cu at 3.24 Å [CuTe₄ tetrahedron]. Te has 4 Cu at 2.80 Å and 4 Ba at 3.69 Å. F has 4 Ba at 2.72 Å.", "Formation energy: −2.084 eV per atom, from bcc Ba (space group Im-3m), fcc Cu (space group Fm-3m), trigonal Te (space group P3_121) and F₂ molecules.", "Magnetism: no moments survive from a start with parallel spins.", "Band gap (vdW-DF2): 1.14 eV, direct, at Γ. Spin–orbit coupling, which is left out, may narrow this gap. In our tests on 257 tellurides, pooled over methods from PBE and r²SCAN to hybrids and G₀W₀, it took 0.2 eV off the gap in the median, and up to 0.6."]}, "run_times": {"this_calculation": ["VASP, vdW-DF2 single point, 2 runs (8 atoms): 34 s (100 k-points) and 46 s (32 k-points, spin-polarised, light settings) on 16 vCPUs (Intel Xeon).", "The learned potential PET-OMat, finite-difference Hessian to precondition DFT's relaxation (8 atoms): 10 s on 4 vCPUs (AMD EPYC).", "VASP, vdW-DF2 relaxation (8 atoms, 32 k-points, 4 steps): 76 s on 16 vCPUs (Intel Xeon).", "VASP, vdW-DF2 single point with band energies (8 atoms, 75 k-points, bands at 61 k-points): 54 s on 16 vCPUs (Intel Xeon).", "Together these used 57 vCPU-minutes."]}}